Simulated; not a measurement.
{"formula": "Y3NTe3", "space_group": "P2_1/c", "property": "large polarons", "method": {"name": "r²SCAN+rVV10, by Fröhlich's model and Feynman's solution of it, from the band masses, the Born charges and the vibrations at Γ, with the response to a field in r²SCAN", "program": "dft", "known_error": "In our tests on six simple semiconductors and halides, the electrons' coupling lay within 20% of the value that follows from measurements in five (listed by Devreese, arXiv:cond-mat/0004497) and was half of it in CuCl (whose measured phonon we took from memory), and holes, edges of d or f bands and compounds of Pb, Bi or Po weren't tested."}, "notes": ["Spin–orbit coupling is left out. Where an edge is made of the levels of Te, other than s levels, it can change that carrier's mass severalfold, and the other values change with the mass.", "Masses are in electron masses, at the polar phonons' energy from each band edge, and α is the Fröhlich coupling. The model leaves out short-range forces, which can trap a carrier whatever its α.", "Here k is in the reciprocal vectors of the cell that is given.", "The remaining notes are on the crystal's structure and ground state.", "The gap in r²SCAN+rVV10 is typically 20 to 30% too narrow, by our tests.", "With spin–orbit coupling a gap in r²SCAN+rVV10 is usually too narrow, so it needn't be nearer the real one than the gap without."], "caution": "Some of these results are doubtful; see the notes after them.", "structure": {"cell": {"a": 8.086, "b": 11.914, "c": 8.629, "beta": 108.86}, "sites": [["Y", "4e", 0.1028, 0.0236, 0.3622], ["Y", "4e", 0.2668, 0.7095, 0.1547], ["Y", "4e", 0.3391, 0.0882, 0.7952], ["N", "4e", 0.1734, 0.5349, 0.1238], ["Te", "4e", 0.0083, 0.234, 0.6871], ["Te", "4e", 0.2757, 0.5202, 0.5862], ["Te", "4e", 0.4536, 0.1916, 0.517]], "relaxed_in": "r²SCAN+rVV10", "starting_structure": "a calculated one from the Materials Project"}, "values": {"electron_frohlich_coupling": null, "electron_polaron_binding_meV": null, "electron_polaron_mass_m_e": null, "hole_frohlich_coupling": 1.06, "hole_polaron_binding_meV": 30, "hole_polaron_mass_m_e": 0.51, "mean_longitudinal_polar_phonon_meV": 28}, "ground_state": {"method": "r²SCAN+rVV10", "program": "dft", "energy_above_hull_meV_per_atom": 0, "magnetic_order": "none"}, "notes_on_the_results": {"notes": ["ε∞ is 8.32 and ε₀ is 18.2, and 1/ε∞ − 1/ε₀, as a mean over directions, is 0.0654. The longitudinal polar modes that screen most lie between 13 and 70 meV. One mean stands for them only roughly.", "Electrons, at the zone-boundary point k = (0.5, 0, 0): the conductivity mass is 1.2, and α uses ⟨√m⟩² = 1.3. Summed over the polar modes, α is 1.72, and with a mean phonon of 28 meV the length √(ħ/2mω) is 10.4 Å. The polaron is bound by 48.8 meV, and its mass is 1.7. With the band's anisotropy, the coupling is taken to add to the polaron's mass as α = 1.90 would in a round band. By direction and band, the masses run from about 0.70 to 2.6 or more, so one mass stands for them only roughly. None of these numbers for the electrons counts as a value, since in r²SCAN+rVV10 another valley at Γ, or a flat stretch of the band, lies within 0.05 eV of their edge, and the model leaves that out.", "Holes, at Γ: the conductivity mass is 0.41, and α uses ⟨√m⟩² = 0.47. Summed over the polar modes, α is 1.06, and with a mean phonon of 28 meV the length √(ħ/2mω) is 17.0 Å. The polaron is bound by 29.9 meV, and its mass is 0.51. With the band's anisotropy, the coupling is taken to add to the polaron's mass as α = 1.27 would in a round band. By direction and band, the masses run from about 0.20 to 1.0 or more, so one mass stands for them only roughly.", "With so narrow a calculated gap, ε∞ and a light band's mass can be far off, and the polarons' values with them.", "The remaining notes are on the crystal's structure and ground state.", "The ground state's band edges weren't searched for again with spin–orbit coupling, so its gap with that may be too wide."]}, "run_times": {"this_property": ["r²SCAN+rVV10 finite-difference Γ-point phonons with their ground state (28 atoms, 32 k-points): 14 min on 16 vCPUs (AMD EPYC).", "r²SCAN DFPT permittivity and Born charges with their ground state (28 atoms, 32 k-points, further k-points of its own for the field's response): 3.3 min on 16 vCPUs (AMD EPYC).", "r²SCAN+rVV10 single point with band energies, 4 runs (28 atoms, 12 k-points): from 12 s (bands at 5 k-points) to 76 s (bands at 105 k-points) on 16 vCPUs (AMD EPYC), summing to 2.9 min.", "Together these used 5.3 vCPU-hours."]}}